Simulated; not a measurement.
{"formula": "PbO", "space_group": "Pbcm", "property": "electronic permittivity and Born charges", "method": {"name": "HSE06 perturbation theory, with the ions held, on the structure from r²SCAN+rVV10", "program": "dft", "known_error": "In our tests of HSE06 on 19 crystals without moments, the electronic permittivity was typically 2% from the measured one, and at worst 35% too low."}, "notes": ["The indices and the reflectance, at normal incidence, hold well below the gap and above the vibrations, and the polarisability is by Clausius and Mossotti's relation. A single permittivity is a mean over directions, and the single index and the reflectance follow from the mean electronic permittivity. The principal indices are listed lowest first, and the birefringence is their spread.", "Tensors have x along a and y in the plane of a and b, and a Born tensor is that of the atom at its site's listed position, with a row for each direction of the field.", "The structure's stability wasn't tested in HSE06.", "The values leave out spin–orbit coupling.", "The remaining notes are on the crystal's structure and ground state.", "The crystal's relaxation began in space group Pca2_1 with 8 atoms in the primitive cell, and ended within 0.03 Å of the higher symmetry of space group Pbcm.", "The gap in r²SCAN+rVV10 is typically 20 to 30% too narrow, by our tests.", "With spin–orbit coupling a gap in r²SCAN+rVV10 is usually too narrow, so it needn't be nearer the real one than the gap without."], "structure": {"cell": {"a": 5.93, "b": 5.508, "c": 4.707}, "sites": [["Pb", "4d", 0.2298, 0.0109, 0.25], ["O", "4d", 0.133, 0.407, 0.25]], "relaxed_in": "r²SCAN+rVV10", "starting_structure": "a calculated one from the Materials Project"}, "values": {"electronic_permittivity": 5.91, "refractive_index": 2.43, "principal_refractive_indices": [2.366, 2.416, 2.508], "birefringence": 0.142, "reflectance_below_the_gap": 0.174, "electronic_polarisability_Å3_per_formula_unit": 5.69, "electronic_permittivity_tensor": [[5.6, 0, 0], [0, 5.84, 0], [0, 0, 6.29]], "born_charges_e": [{"site": "Pb", "mean": 2.96, "tensor": [[2.51, -0.25, 0], [0.13, 2.85, 0], [0, 0, 3.51]]}, {"site": "O", "mean": -2.96, "tensor": [[-2.51, 0.53, 0], [1.01, -2.85, 0], [0, 0, -3.51]]}]}, "measured": ["The measured refractive index is 2.61, the mean of three principal indices, in visible light (quoted on the web site webmineral.com).", "An index that is measured with visible or near-infrared light lies above its long-wavelength limit, and the more so the nearer the light is to the gap.", "Measured: refractive index 2.61 (massicot, at 589 nm).", "Measured: refractive index 2.51 (massicot, at 589 nm).", "Measured: size of the birefringence 0.2 (massicot, at 671 nm, greatest minus least index, Li light).", "Measured: size of the birefringence 0.2 (massicot)."], "ground_state": {"method": "r²SCAN+rVV10", "program": "dft", "energy_above_hull_meV_per_atom": 0, "magnetic_order": "none"}, "notes_on_the_results": {"notes": ["Light that passes straight through the layers has indices of 2.416 and 2.508, which differ by 0.092."]}, "run_times": {"this_property": ["HSE06 single point (8 atoms, 36 k-points): 19 s on 16 vCPUs (AMD EPYC).", "HSE06 DFPT permittivity and Born charges with their ground state (8 atoms, 36 k-points, 96-point k-mesh for the field's response in a reduced basis, 18-point k-mesh for the exact exchange in that response): 21 min on 16 vCPUs (Intel Xeon).", "Together these used 5.7 vCPU-hours."]}}